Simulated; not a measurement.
{"formula": "NaAlH4", "space_group": "I4_1/a", "property": "Seebeck coefficient against doping and temperature", "of": {"carriers": "holes"}, "method": {"name": "Boltzmann equation at a constant relaxation time, on r²SCAN's bands with spin–orbit coupling", "program": "The DFT code and BoltzTraP2 26.3.1", "known_error": "In our only tests with gaps over 1 eV in r²SCAN, on three oxides and TiCoSb, whose gaps reach 2.2 eV, it fell short of all 14 measured coefficients, typically by a third."}, "notes": ["BoltzTraP2 interpolated the bands from 399 k-points that symmetry leaves distinct, and misses further points near the edges by about 1 meV.", "Each mass is that of one parabolic band with as many holes and the same conductivity or Seebeck coefficient.", "The values without an axis are for grains of all orientations side by side.", "While one sign of carrier conducts, the coefficient depends on how the relaxation time changes with energy, and not on its length. The second set of values has scattering in proportion to the density of states, which in doped crystals missed measurements by more, nearly always falling short, and sometimes had the wrong sign.", "Doping only moves the Fermi level in the static crystal's bands, which is crude at 10²¹ per cm³. Phonon drag and polarons are left out, and whether the crystal can be so doped or so heated isn't calculated.", "The remaining notes are on the crystal's structure and ground state.", "The gap in r²SCAN is typically 20 to 30% too narrow, by our tests."], "caution": "Some of these results are doubtful; see the notes after them.", "structure": {"origin_choice": 2, "cell": {"a": 4.957, "c": 11.052}, "sites": [["Na", "4a", 0, 0.25, 0.125], ["Al", "4b", 0, 0.25, 0.625], ["H", "16f", 0.1403, 0.013, 0.7055]], "relaxed_in": "r²SCAN", "starting_structure": "a measured one from the Crystallography Open Database"}, "values": {"net_doping_per_cm3": [1e+18, 1e+19, 1e+20, 1e+21], "seebeck_coefficient_microvolt_per_K": {"300 K": [760, 562, 364, 172], "600 K": [823, 625, 426, 228], "900 K": [856, 658, 459, 261]}, "seebeck_coefficient_with_scattering_by_density_of_states_microvolt_per_K": {"300 K": [735, 537, 341, 158], "600 K": [811, 612, 414, 219], "900 K": [849, 651, 453, 256]}, "seebeck_coefficient_by_axis_microvolt_per_K": {"a": {"300 K": [750, 552, 354, 162], "600 K": [813, 615, 416, 219], "900 K": [846, 648, 449, 251]}, "c": {"300 K": [799, 600, 402, 205], "600 K": [849, 651, 452, 251], "900 K": [879, 681, 482, 283]}}, "conductivity_over_relaxation_time_1e18_per_ohm_m_s": {"300 K": [0.0092, 0.092, 0.92, 9.1], "600 K": [0.0088, 0.088, 0.88, 8.7], "900 K": [0.0083, 0.084, 0.83, 8.2]}, "conductivity_over_relaxation_time_by_axis_1e18_per_ohm_m_s": {"a": {"300 K": [0.011, 0.11, 1.1, 10], "600 K": [0.0096, 0.096, 0.96, 9.3], "900 K": [0.0087, 0.087, 0.86, 8.4]}, "c": {"300 K": [0.0058, 0.059, 0.59, 6.6], "600 K": [0.0073, 0.073, 0.73, 7.6], "900 K": [0.0077, 0.078, 0.78, 7.9]}}, "fermi_level_below_the_valence_band_top_eV": {"300 K": [-0.17, -0.11, -0.05, 0.03], "600 K": [-0.38, -0.26, -0.14, -0.01], "900 K": [-0.61, -0.43, -0.25, -0.07]}, "conductivity_mass_in_electron_masses": {"300 K": [3.1, 3.1, 3.1, 3.1], "600 K": [3.2, 3.2, 3.2, 3.2], "900 K": [3.4, 3.4, 3.4, 3.4]}, "seebeck_mass_in_electron_masses": {"300 K": [7.9, 7.9, 7.9, 7.5], "600 K": [6.4, 6.4, 6.4, 6.1], "900 K": [5.5, 5.5, 5.5, 5.3]}, "highest_power_factor_over_relaxation_time_1e10_W_per_m_K2_s": {"300 K": 27, "600 K": 46, "900 K": 56}, "doping_at_that_power_factor_per_cm3": {"300 K": 1e+21, "600 K": 1e+21, "900 K": 1e+21}, "seebeck_coefficient_at_that_power_factor_microvolt_per_K": {"300 K": 172, "600 K": 228, "900 K": 261}, "gap_of_these_bands_eV": 5.21}, "ground_state": {"method": "r²SCAN", "program": "dft", "energy_above_hull_meV_per_atom": 0, "magnetic_order": "none"}, "notes_on_the_results": {"notes": ["The bands have a gap of 5.21 eV, against a gap of 5.21 eV without spin–orbit coupling.", "Within 0.3 eV of their top, the valence bands have maxima at a point near k = (0.24, 0.07, 0.02) (4 valleys) and at the zone-boundary point k = (0, 0, 1) (one valley, shared by 2 bands, 0.07 eV lower). Here k is in the reciprocal axes of the conventional cell. Valleys with a barrier of under 15 meV between them count as one.", "The highest power factor is sought among the dopings of 10¹⁷ to 10²¹ per cm³ that give the coefficient the carriers' own sign, and leave the Fermi level within 0.5 eV of the gap. At 300, 600 and 900 K it is still rising at one of those limits.", "The remaining notes are on the crystal's structure and ground state.", "Its volume ends 5% smaller than in the measured structure from which it began, which is beyond the usual error.", "Only estimates put some other structures of this formula higher, so one may still be lower. They rest partly on a stored DFT result in the DFT code's r²SCAN, and partly on structures that a learned potential relaxed, and DFT didn't."]}, "run_times": {"this_property": ["r²SCAN+SOC single point with band energies, 3 runs (12 atoms, 75 k-points): from 4 s (bands at 49 k-points) to 10 s (bands at 265 k-points) on 16 vCPUs (AMD EPYC), summing to 23 s.", "BoltzTraP2, band interpolation and Boltzmann transport (12 atoms, 7 bands, 399 irreducible k-points): 7 s on 4 vCPUs (AMD EPYC).", "BoltzTraP2, band interpolation and search for valleys (12 atoms, 7 bands, 399 irreducible k-points): 4 s on 4 vCPUs (AMD EPYC).", "Together these used 6.9 vCPU-minutes."]}}